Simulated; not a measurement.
{"material": "amorphous Ge₀.₉Al₀.₁O₁.₉₅ on InAs", "family": "amorphous insulators on silicon, germanium and other cubic channels", "design": {"channel": "InAs", "host": "Ge", "guest": "Al", "share": 0.1, "nitrogen": 0}, "what": "one periodic stack of amorphous Ge₀.₉Al₀.₁O₁.₉₅ and InAs(001), with two interfaces", "formula": "Al6In48As40Ge52O125", "method": "A stack is periodic, with two abrupt interfaces on InAs(001), and has no native oxide, interlayer, hydrogen or fixed charge. Both of the channel's faces end in In. The insulator has just enough extra anions to take the electrons of the faces' cut bonds. The insulator was melted and quenched between the faces by the learned potential PET-MAD, with every mass set to 25 u, under restraints that keep the channel whole, its back bonds free of anions, the anions apart and the film unpolarised. Then r²SCAN relaxed it for up to about eight steps at one k-point, with the channel's inner planes held, and lined up the two sides by the potentials at their atoms. The insulator's edges are medians over 6 cells of the glass alone, which PET-MAD quenched and r²SCAN relaxed. They are from PBE0 with 1/ε∞ of exact exchange, in one snapshot of PET-MAD's zero-point and 300 K vibrations. The channel's edges are HSE06's at r²SCAN's lattice, with the valence edge raised as spin–orbit coupling raises r²SCAN's. The code is our DFT code, but for the channel's lattice and spin–orbit shift and the glass's ε∞, which are VASP's.", "check_against_measurements": {"summary": "This method failed its check, against internal photoemission from one group on 12 channels and photoemission from seven groups on silicon. Between channels, a change in the insulator's conduction edge over the channel's valence edge was 0.68 eV off (root mean square), where 0.5 was allowed and predicting no change gives 0.70. A change of insulator was 0.69 eV off for electrons, against 0.64, and 0.87 for holes, against 0.92. Without silica, both were about twice as far off as predicting no change. Against internal photoemission, the conduction edges of insulators other than silica lay 0.5 eV too low on silicon, on average, and 0.5 eV too high on germanium. Barriers for holes were 0.7 eV too high on average, and Al₂O₃'s and HfO₂'s on silicon 0.9 to 2.3 eV too high. Nine of the alloy channels weren't compared, SiGe among them. The channel's gap, which the barrier for electrons subtracts, is unchecked, as are the density, the permittivity and the bonds.", "properties": {}}, "caveats": ["The potential feels no long-range field, and it sets where the ions near the interface end up, and so the interface's dipole. Melting eight pairs again in r²SCAN moved their mean barriers by up to 0.7 eV, and the standard errors leave that out.", "A stack has a gap if r²SCAN gives it over 0.3 eV at its one k-point. The others are averaged in, and the mean is unsound if they are the majority.", "By our own rule, a cell is partly crystallised if its cations' strongest Bragg peak is over half a perfect crystal's. Glassy ones have 0.15 to 0.4 of it, and some lie between.", "The hybrid's gaps of these glasses can miss those of real films by about 2 eV either way. Silica's is 9.9 eV against a measured 8.9 (Afanas'ev and Stesmans, 2000)."], "this_stack": {"electron_barrier_ev": 1.465, "hole_barrier_ev": 5.056, "r2scan_gap_at_one_k_point_ev": 0.835}, "mean_of_all_stacks": {"electron_barrier_ev": 2.31, "hole_barrier_ev": 4.208, "percent_with_a_gap": 80.0}, "partly_crystallised": false, "strongest_bragg_peak_of_the_cations": 0.15, "mean_atom_of_the_channel_faces": {"bonds_to_insulator_anions": 2.5, "bonds_to_insulator_cations": 0.5, "bonds_along_the_face": 0.0, "share_with_under_four_bonds": 0.0}, "largest_force_left_ev_angstrom": 0.101, "quench_ps": 14.7, "structure_from_learned_potential": {"lattice_angstrom": [[12.219, 0.0, 0.0], [0.0, 12.219, 0.0], [0.0, 0.0, 35.327]], "sites_fractional": [["In", 0.0078, 0.9917, 0.4345], ["In", 0.2315, 0.2373, 0.4261], ["In", 0.9896, 0.4954, 0.4379], ["In", 0.2332, 0.7333, 0.4383], ["In", 0.5077, 0.0198, 0.4369], ["In", 0.7997, 0.2556, 0.4398], ["In", 0.5267, 0.504, 0.4245], ["In", 0.7614, 0.7532, 0.4292], ["As", 0.1203, 0.3838, 0.3894], ["As", 0.3776, 0.1247, 0.3886], ["As", 0.1313, 0.8681, 0.3903], ["As", 0.3736, 0.6259, 0.3929], ["As", 0.6416, 0.3552, 0.3912], ["As", 0.8865, 0.1203, 0.3898], ["As", 0.6315, 0.8898, 0.392], ["As", 0.8825, 0.6227, 0.3884], ["In", 0.0025, 0.252, 0.3463], ["In", 0.2511, 0.9979, 0.3464], ["In", 0.0023, 0.7512, 0.3462], ["In", 0.2517, 0.5027, 0.3469], ["In", 0.5027, 0.2515, 0.3462], ["In", 0.7541, 0.0047, 0.3464], ["In", 0.5038, 0.7568, 0.3496], ["In", 0.7503, 0.4986, 0.3475], ["As", 0.125, 0.125, 0.3026], ["As", 0.375, 0.375, 0.3026], ["As", 0.125, 0.625, 0.3026], ["As", 0.375, 0.875, 0.3026], ["As", 0.625, 0.125, 0.3026], ["As", 0.875, 0.375, 0.3026], ["As", 0.625, 0.625, 0.3026], ["As", 0.875, 0.875, 0.3026], ["In", 0.0, 0.0, 0.2594], ["In", 0.25, 0.25, 0.2594], ["In", 0.0, 0.5, 0.2594], ["In", 0.25, 0.75, 0.2594], ["In", 0.5, 0.0, 0.2594], ["In", 0.75, 0.25, 0.2594], ["In", 0.5, 0.5, 0.2594], ["In", 0.75, 0.75, 0.2594], ["As", 0.125, 0.375, 0.2162], ["As", 0.375, 0.125, 0.2162], ["As", 0.125, 0.875, 0.2162], ["As", 0.375, 0.625, 0.2162], ["As", 0.625, 0.375, 0.2162], ["As", 0.875, 0.125, 0.2162], ["As", 0.625, 0.875, 0.2162], ["As", 0.875, 0.625, 0.2162], ["In", 0.0, 0.25, 0.1729], ["In", 0.25, 0.0, 0.1729], ["In", 0.0, 0.75, 0.1729], ["In", 0.25, 0.5, 0.1729], ["In", 0.5, 0.25, 0.1729], ["In", 0.75, 0.0, 0.1729], ["In", 0.5, 0.75, 0.1729], ["In", 0.75, 0.5, 0.1729], ["As", 0.125, 0.125, 0.1297], ["As", 0.375, 0.375, 0.1297], ["As", 0.125, 0.625, 0.1297], ["As", 0.375, 0.875, 0.1297], ["As", 0.625, 0.125, 0.1297], ["As", 0.875, 0.375, 0.1297], ["As", 0.625, 0.625, 0.1297], ["As", 0.875, 0.875, 0.1297], ["In", 0.9923, 0.0075, 0.0872], ["In", 0.2483, 0.2594, 0.0851], ["In", 0.0023, 0.4981, 0.0879], ["In", 0.2349, 0.7667, 0.0901], ["In", 0.4953, 0.0064, 0.0844], ["In", 0.7446, 0.2578, 0.0862], ["In", 0.4938, 0.5077, 0.0857], ["In", 0.744, 0.7562, 0.0861], ["As", 0.1317, 0.3947, 0.0403], ["As", 0.3823, 0.1498, 0.0409], ["As", 0.1148, 0.8828, 0.0439], ["As", 0.3632, 0.6478, 0.0506], ["As", 0.6275, 0.388, 0.0406], ["As", 0.8801, 0.1405, 0.0428], ["As", 0.6172, 0.878, 0.043], ["As", 0.8712, 0.6174, 0.0484], ["In", 0.0264, 0.2492, 0.9998], ["In", 0.2495, 0.0129, 0.007], ["In", 0.9787, 0.7516, 0.0055], ["In", 0.2251, 0.5633, 0.9986], ["In", 0.515, 0.2706, 0.9922], ["In", 0.7247, 0.0327, 0.0084], ["In", 0.4834, 0.7448, 0.9971], ["In", 0.7804, 0.4793, 0.9978], ["Ge", 0.2974, 0.0845, 0.7725], ["O", 0.6578, 0.1153, 0.8096], ["O", 0.9409, 0.1011, 0.839], ["O", 0.1137, 0.2553, 0.661], ["O", 0.1354, 0.1293, 0.9786], ["Ge", 0.7576, 0.68, 0.5899], ["O", 0.8902, 0.3782, 0.4594], ["O", 0.1915, 0.859, 0.5621], ["O", 0.3714, 0.8043, 0.8678], ["Ge", 0.4203, 0.2743, 0.8191], ["Ge", 0.418, 0.9411, 0.9482], ["Ge", 0.3398, 0.1258, 0.6151], ["O", 0.4611, 0.8667, 0.7119], ["Ge", 0.7353, 0.9071, 0.6297], ["O", 0.5124, 0.7175, 0.5065], ["O", 0.6489, 0.3093, 0.499], ["Ge", 0.6617, 0.9737, 0.8111], ["O", 0.2556, 0.2589, 0.4832], ["O", 0.7478, 0.3046, 0.8356], ["O", 0.7558, 0.9938, 0.9504], ["O", 0.111, 0.1231, 0.4526], ["O", 0.3992, 0.079, 0.7382], ["O", 0.0524, 0.2205, 0.5262], ["Ge", 0.0037, 0.2154, 0.6878], ["O", 0.3885, 0.5962, 0.9759], ["Ge", 0.7459, 0.7014, 0.9553], ["O", 0.1963, 0.7449, 0.8177], ["Ge", 0.6538, 0.6065, 0.827], ["Ge", 0.867, 0.7154, 0.7102], ["Al", 0.1847, 0.7147, 0.5765], ["O", 0.2247, 0.3579, 0.7452], ["Al", 0.3647, 0.7241, 0.9096], ["O", 0.6657, 0.8796, 0.6726], ["O", 0.572, 0.703, 0.8482], ["O", 0.1918, 0.622, 0.5406], ["Ge", 0.9777, 0.0117, 0.6366], ["O", 0.0578, 0.3405, 0.9429], ["O", 0.0048, 0.8433, 0.9515], ["O", 0.2199, 0.0514, 0.5219], ["Al", 0.3286, 0.8817, 0.5845], ["Ge", 0.879, 0.0005, 0.7197], ["O", 0.0645, 0.7352, 0.886], ["Ge", 0.2755, 0.8213, 0.7873], ["O", 0.7176, 0.5303, 0.8624], ["O", 0.8047, 0.7856, 0.6203], ["O", 0.401, 0.5859, 0.9007], ["Ge", 0.6536, 0.2047, 0.8492], ["O", 0.557, 0.6877, 0.7493], ["Ge", 0.0463, 0.7506, 0.6484], ["O", 0.8994, 0.8534, 0.4545], ["O", 0.107, 0.2908, 0.8102], ["O", 0.29, 0.7658, 0.7431], ["O", 0.7687, 0.0861, 0.7081], ["Al", 0.6144, 0.6364, 0.4871], ["O", 0.0398, 0.9494, 0.4989], ["O", 0.0313, 0.7426, 0.5212], ["Ge", 0.0238, 0.3559, 0.5401], ["Ge", 0.6072, 0.1144, 0.5962], ["O", 0.8972, 0.4123, 0.8867], ["O", 0.6643, 0.1472, 0.5532], ["O", 0.8706, 0.4732, 0.8051], ["O", 0.9386, 0.679, 0.67], ["O", 0.5674, 0.4812, 0.7208], ["Ge", 0.8829, 0.614, 0.7936], ["O", 0.6735, 0.1883, 0.6332], ["O", 0.5208, 0.0538, 0.6722], ["O", 0.8653, 0.3436, 0.9712], ["Ge", 0.9681, 0.0845, 0.888], ["O", 0.3267, 0.3689, 0.8369], ["Ge", 0.9191, 0.3285, 0.9254], ["O", 0.1701, 0.5786, 0.7249], ["Ge", 0.9191, 0.9834, 0.8121], ["Ge", 0.2335, 0.6941, 0.7048], ["O", 0.2569, 0.457, 0.9465], ["O", 0.6951, 0.5687, 0.6123], ["O", 0.9904, 0.0592, 0.6882], ["O", 0.6351, 0.6285, 0.4378], ["O", 0.566, 0.9349, 0.8456], ["O", 0.0904, 0.4524, 0.5129], ["O", 0.8422, 0.8826, 0.5344], ["Ge", 0.0643, 0.7619, 0.838], ["O", 0.6121, 0.9255, 0.5106], ["O", 0.3205, 0.1603, 0.6637], ["O", 0.2455, 0.7689, 0.9323], ["O", 0.4766, 0.2742, 0.703], ["O", 0.4581, 0.8395, 0.6342], ["O", 0.7061, 0.5332, 0.5167], ["Ge", 0.5667, 0.5077, 0.6057], ["Ge", 0.7553, 0.1911, 0.6732], ["O", 0.934, 0.5807, 0.4917], ["O", 0.8229, 0.8099, 0.9822], ["O", 0.5252, 0.1232, 0.4819], ["Ge", 0.4787, 0.8552, 0.5063], ["O", 0.4295, 0.8931, 0.4624], ["O", 0.7609, 0.1326, 0.4777], ["O", 0.4711, 0.1568, 0.5979], ["O", 0.5171, 0.0191, 0.9275], ["O", 0.236, 0.8224, 0.4864], ["O", 0.457, 0.8027, 0.9378], ["O", 0.456, 0.5957, 0.6029], ["Ge", 0.8089, 0.427, 0.8478], ["O", 0.9785, 0.6549, 0.8265], ["O", 0.0228, 0.8888, 0.8206], ["Ge", 0.6047, 0.629, 0.7067], ["O", 0.5778, 0.5083, 0.8026], ["O", 0.1403, 0.4204, 0.8771], ["Ge", 0.6447, 0.1617, 0.5038], ["Ge", 0.4939, 0.4641, 0.7669], ["O", 0.9068, 0.1892, 0.9149], ["Ge", 0.4154, 0.6966, 0.636], ["O", 0.8845, 0.3979, 0.5437], ["Ge", 0.1597, 0.1645, 0.4986], ["O", 0.9049, 0.9584, 0.8961], ["O", 0.5211, 0.2594, 0.8529], ["O", 0.0045, 0.2658, 0.7339], ["O", 0.8345, 0.0114, 0.6358], ["Al", 0.1949, 0.1163, 0.9323], ["O", 0.7518, 0.672, 0.7988], ["O", 0.4736, 0.3261, 0.7763], ["O", 0.3341, 0.6493, 0.6744], ["O", 0.6312, 0.1529, 0.9757], ["O", 0.2897, 0.0112, 0.9446], ["O", 0.105, 0.0781, 0.8972], ["O", 0.1236, 0.6092, 0.4591], ["O", 0.7321, 0.7334, 0.4895], ["O", 0.8212, 0.5812, 0.9543], ["Ge", 0.1865, 0.3948, 0.8318], ["Ge", 0.8496, 0.5274, 0.5269], ["O", 0.2453, 0.2153, 0.594], ["O", 0.1361, 0.7808, 0.6862], ["O", 0.2522, 0.9594, 0.7905], ["O", 0.7022, 0.3045, 0.6986], ["O", 0.027, 0.8838, 0.6307], ["Ge", 0.1129, 0.2324, 0.6109], ["O", 0.7454, 0.6398, 0.7086], ["O", 0.4134, 0.8983, 0.5467], ["Ge", 0.2349, 0.4964, 0.7577], ["O", 0.6247, 0.6678, 0.977], ["O", 0.3731, 0.5362, 0.7606], ["O", 0.4022, 0.9137, 0.9972], ["O", 0.3503, 0.1515, 0.8119], ["O", 0.0367, 0.1079, 0.6081], ["O", 0.3077, 0.7458, 0.6033], ["O", 0.6867, 0.1443, 0.8911], ["Ge", 0.5205, 0.8251, 0.7533], ["Ge", 0.1244, 0.2663, 0.7617], ["Ge", 0.1853, 0.3598, 0.9193], ["O", 0.9329, 0.6624, 0.7503], ["Ge", 0.4271, 0.1419, 0.6947], ["O", 0.8861, 0.2412, 0.6621], ["O", 0.1764, 0.1362, 0.7536], ["O", 0.6635, 0.7569, 0.5639], ["Ge", 0.4892, 0.816, 0.8433], ["Ge", 0.6009, 0.4265, 0.5189], ["O", 0.5631, 0.4191, 0.5664], ["Ge", 0.9434, 0.839, 0.5018], ["O", 0.5488, 0.4166, 0.6438], ["Ge", 0.0866, 0.6045, 0.508], ["O", 0.9272, 0.0285, 0.7647], ["O", 0.257, 0.2399, 0.9188], ["Ge", 0.5258, 0.9103, 0.67], ["O", 0.7708, 0.7814, 0.9141], ["O", 0.8646, 0.6254, 0.5638], ["Ge", 0.1068, 0.7528, 0.9325], ["O", 0.4289, 0.8182, 0.7945], ["O", 0.0944, 0.6546, 0.971], ["O", 0.0546, 0.3446, 0.5894], ["O", 0.623, 0.9141, 0.7675], ["Ge", 0.403, 0.4984, 0.9397], ["O", 0.3037, 0.992, 0.6133], ["O", 0.7919, 0.9216, 0.8197], ["O", 0.0917, 0.676, 0.6114], ["O", 0.1731, 0.5098, 0.8024], ["Al", 0.6448, 0.0795, 0.9319], ["Ge", 0.5771, 0.3613, 0.6869], ["O", 0.5475, 0.6655, 0.6653], ["Ge", 0.7103, 0.8332, 0.5246], ["O", 0.8664, 0.8616, 0.7107], ["Ge", 0.8522, 0.8865, 0.9353], ["Ge", 0.1759, 0.9151, 0.5158], ["O", 0.525, 0.5049, 0.4869], ["O", 0.4813, 0.3841, 0.9488], ["O", 0.6319, 0.9724, 0.6036]]}, "structure_after_r2scan": {"lattice_angstrom": [[12.219, 0.0, 0.0], [0.0, 12.219, 0.0], [0.0, 0.0, 35.327]], "sites_fractional": [["In", 0.9984, 0.9839, 0.4334], ["In", 0.2275, 0.2293, 0.4263], ["In", 0.9783, 0.4858, 0.4356], ["In", 0.2238, 0.7245, 0.4373], ["In", 0.5001, 0.0089, 0.4363], ["In", 0.7831, 0.251, 0.4395], ["In", 0.516, 0.498, 0.421], ["In", 0.7523, 0.7443, 0.4277], ["As", 0.117, 0.3768, 0.39], ["As", 0.374, 0.1193, 0.3887], ["As", 0.126, 0.8636, 0.39], ["As", 0.366, 0.6238, 0.3916], ["As", 0.6354, 0.3504, 0.3899], ["As", 0.8805, 0.1183, 0.3904], ["As", 0.6272, 0.8855, 0.3916], ["As", 0.8771, 0.6177, 0.3873], ["In", 0.9987, 0.2471, 0.3464], ["In", 0.2467, 0.9941, 0.3464], ["In", 0.9981, 0.7473, 0.3458], ["In", 0.2466, 0.4979, 0.3466], ["In", 0.4974, 0.2462, 0.3457], ["In", 0.7511, 0.0017, 0.3465], ["In", 0.5007, 0.7537, 0.3491], ["In", 0.7457, 0.4943, 0.3468], ["As", 0.125, 0.125, 0.3026], ["As", 0.375, 0.375, 0.3026], ["As", 0.125, 0.625, 0.3026], ["As", 0.375, 0.875, 0.3026], ["As", 0.625, 0.125, 0.3026], ["As", 0.875, 0.375, 0.3026], ["As", 0.625, 0.625, 0.3026], ["As", 0.875, 0.875, 0.3026], ["In", 0.0, 0.0, 0.2594], ["In", 0.25, 0.25, 0.2594], ["In", 0.0, 0.5, 0.2594], ["In", 0.25, 0.75, 0.2594], ["In", 0.5, 0.0, 0.2594], ["In", 0.75, 0.25, 0.2594], ["In", 0.5, 0.5, 0.2594], ["In", 0.75, 0.75, 0.2594], ["As", 0.125, 0.375, 0.2162], ["As", 0.375, 0.125, 0.2162], ["As", 0.125, 0.875, 0.2162], ["As", 0.375, 0.625, 0.2162], ["As", 0.625, 0.375, 0.2162], ["As", 0.875, 0.125, 0.2162], ["As", 0.625, 0.875, 0.2162], ["As", 0.875, 0.625, 0.2162], ["In", 0.0, 0.25, 0.1729], ["In", 0.25, 0.0, 0.1729], ["In", 0.0, 0.75, 0.1729], ["In", 0.25, 0.5, 0.1729], ["In", 0.5, 0.25, 0.1729], ["In", 0.75, 0.0, 0.1729], ["In", 0.5, 0.75, 0.1729], ["In", 0.75, 0.5, 0.1729], ["As", 0.125, 0.125, 0.1297], ["As", 0.375, 0.375, 0.1297], ["As", 0.125, 0.625, 0.1297], ["As", 0.375, 0.875, 0.1297], ["As", 0.625, 0.125, 0.1297], ["As", 0.875, 0.375, 0.1297], ["As", 0.625, 0.625, 0.1297], ["As", 0.875, 0.875, 0.1297], ["In", 0.9981, 0.0008, 0.0866], ["In", 0.2497, 0.2575, 0.0846], ["In", 0.0037, 0.496, 0.0872], ["In", 0.2437, 0.7573, 0.088], ["In", 0.4968, 0.0035, 0.0846], ["In", 0.7506, 0.2515, 0.0859], ["In", 0.4978, 0.5025, 0.0857], ["In", 0.7463, 0.7529, 0.0857], ["As", 0.1304, 0.3889, 0.0379], ["As", 0.38, 0.1426, 0.0398], ["As", 0.1165, 0.8735, 0.0419], ["As", 0.3644, 0.6312, 0.0461], ["As", 0.6291, 0.3787, 0.0406], ["As", 0.8822, 0.1307, 0.0413], ["As", 0.6152, 0.8714, 0.0421], ["As", 0.8669, 0.6085, 0.0466], ["In", 0.0286, 0.2364, 0.9986], ["In", 0.249, 0.0052, 0.0046], ["In", 0.975, 0.7442, 0.0047], ["In", 0.2182, 0.5551, 0.9946], ["In", 0.5152, 0.2592, 0.993], ["In", 0.7249, 0.0242, 0.0074], ["In", 0.4808, 0.741, 0.9959], ["In", 0.7782, 0.4657, 0.996], ["Ge", 0.2927, 0.0623, 0.7704], ["O", 0.6474, 0.0884, 0.8082], ["O", 0.9332, 0.0792, 0.8366], ["O", 0.105, 0.2279, 0.6581], ["O", 0.1347, 0.1186, 0.9748], ["Ge", 0.7492, 0.6561, 0.5871], ["O", 0.8672, 0.3797, 0.4589], ["O", 0.1822, 0.842, 0.5613], ["O", 0.3636, 0.7707, 0.8678], ["Ge", 0.4156, 0.2543, 0.8162], ["Ge", 0.4143, 0.9296, 0.9449], ["Ge", 0.3313, 0.1042, 0.6128], ["O", 0.4531, 0.8408, 0.7108], ["Ge", 0.7253, 0.8824, 0.6264], ["O", 0.5021, 0.7041, 0.5049], ["O", 0.636, 0.2946, 0.4958], ["Ge", 0.6505, 0.9467, 0.8106], ["O", 0.2494, 0.246, 0.4839], ["O", 0.7433, 0.2786, 0.8303], ["O", 0.754, 0.9814, 0.9492], ["O", 0.1089, 0.1098, 0.4513], ["O", 0.3922, 0.0565, 0.7353], ["O", 0.0424, 0.204, 0.5236], ["Ge", 0.9955, 0.1894, 0.6853], ["O", 0.3633, 0.6061, 0.9621], ["Ge", 0.7375, 0.6854, 0.9536], ["O", 0.1854, 0.7243, 0.8168], ["Ge", 0.6467, 0.5781, 0.8235], ["Ge", 0.8584, 0.6916, 0.708], ["Al", 0.1749, 0.697, 0.5743], ["O", 0.2122, 0.3363, 0.7392], ["Al", 0.3575, 0.6968, 0.9135], ["O", 0.6564, 0.857, 0.6695], ["O", 0.5761, 0.6828, 0.8442], ["O", 0.1837, 0.6071, 0.5377], ["Ge", 0.9661, 0.9892, 0.634], ["O", 0.0509, 0.3252, 0.94], ["O", 0.9966, 0.8359, 0.9489], ["O", 0.2123, 0.0365, 0.5217], ["Al", 0.3188, 0.8622, 0.5834], ["Ge", 0.8676, 0.977, 0.7179], ["O", 0.0466, 0.7192, 0.8845], ["Ge", 0.2674, 0.7984, 0.7869], ["O", 0.7113, 0.5002, 0.858], ["O", 0.796, 0.7609, 0.6182], ["O", 0.399, 0.5623, 0.8945], ["Ge", 0.6488, 0.1821, 0.8465], ["O", 0.5508, 0.6628, 0.7471], ["Ge", 0.0375, 0.73, 0.6459], ["O", 0.8912, 0.8438, 0.4536], ["O", 0.1044, 0.2695, 0.8069], ["O", 0.276, 0.7482, 0.7416], ["O", 0.759, 0.0638, 0.7054], ["Al", 0.6037, 0.6239, 0.4847], ["O", 0.0301, 0.9383, 0.4994], ["O", 0.0226, 0.7304, 0.5195], ["Ge", 0.0144, 0.3387, 0.5382], ["Ge", 0.5985, 0.0916, 0.5934], ["O", 0.8926, 0.3848, 0.8831], ["O", 0.6573, 0.1343, 0.5517], ["O", 0.8715, 0.4466, 0.8025], ["O", 0.932, 0.6576, 0.6681], ["O", 0.5617, 0.458, 0.7177], ["Ge", 0.8779, 0.5871, 0.7909], ["O", 0.6613, 0.1639, 0.6315], ["O", 0.5093, 0.0283, 0.6691], ["O", 0.8563, 0.3274, 0.9685], ["Ge", 0.96, 0.0621, 0.886], ["O", 0.3227, 0.3518, 0.8321], ["Ge", 0.9116, 0.3073, 0.9239], ["O", 0.1599, 0.5586, 0.7212], ["Ge", 0.9085, 0.9614, 0.8104], ["Ge", 0.2234, 0.6761, 0.7029], ["O", 0.2507, 0.4372, 0.9433], ["O", 0.684, 0.5459, 0.6094], ["O", 0.9801, 0.0336, 0.6858], ["O", 0.6252, 0.6205, 0.4354], ["O", 0.553, 0.9081, 0.8442], ["O", 0.0783, 0.4382, 0.5116], ["O", 0.8314, 0.8668, 0.5337], ["Ge", 0.0528, 0.7425, 0.8366], ["O", 0.6021, 0.9108, 0.5106], ["O", 0.3158, 0.1457, 0.6608], ["O", 0.2341, 0.7627, 0.9271], ["O", 0.4764, 0.2488, 0.7003], ["O", 0.4502, 0.8165, 0.6323], ["O", 0.6957, 0.5166, 0.514], ["Ge", 0.5553, 0.4867, 0.6029], ["Ge", 0.7473, 0.1682, 0.6703], ["O", 0.925, 0.5698, 0.4897], ["O", 0.8171, 0.7923, 0.9797], ["O", 0.5091, 0.1073, 0.4832], ["Ge", 0.4682, 0.8419, 0.5051], ["O", 0.4226, 0.8796, 0.4607], ["O", 0.7437, 0.1185, 0.474], ["O", 0.4616, 0.1321, 0.5944], ["O", 0.5154, 0.0066, 0.9247], ["O", 0.2294, 0.8126, 0.4857], ["O", 0.4521, 0.7915, 0.9352], ["O", 0.4435, 0.5734, 0.6011], ["Ge", 0.8059, 0.3991, 0.8443], ["O", 0.9698, 0.6345, 0.8237], ["O", 0.0132, 0.8657, 0.8158], ["Ge", 0.5967, 0.6065, 0.704], ["O", 0.5621, 0.485, 0.8001], ["O", 0.1351, 0.4055, 0.8731], ["Ge", 0.6318, 0.1469, 0.5024], ["Ge", 0.484, 0.4409, 0.7631], ["O", 0.9027, 0.1677, 0.9133], ["Ge", 0.4046, 0.6751, 0.6339], ["O", 0.8742, 0.3772, 0.541], ["Ge", 0.1543, 0.1491, 0.4978], ["O", 0.8911, 0.9383, 0.8921], ["O", 0.5178, 0.2417, 0.8494], ["O", 0.9972, 0.2385, 0.7313], ["O", 0.8234, 0.9877, 0.6333], ["Al", 0.1884, 0.0985, 0.9282], ["O", 0.7437, 0.6376, 0.7934], ["O", 0.4643, 0.3027, 0.7721], ["O", 0.3251, 0.6312, 0.673], ["O", 0.6295, 0.142, 0.974], ["O", 0.2879, 0.0001, 0.9405], ["O", 0.0969, 0.0502, 0.8947], ["O", 0.1142, 0.599, 0.4573], ["O", 0.722, 0.7193, 0.4881], ["O", 0.8093, 0.5635, 0.9506], ["Ge", 0.1818, 0.3755, 0.8284], ["Ge", 0.8401, 0.5055, 0.5225], ["O", 0.2343, 0.1897, 0.591], ["O", 0.1281, 0.7631, 0.6831], ["O", 0.2515, 0.9378, 0.7894], ["O", 0.6991, 0.2865, 0.6941], ["O", 0.0166, 0.8621, 0.6276], ["Ge", 0.102, 0.2086, 0.6078], ["O", 0.7376, 0.6158, 0.7037], ["O", 0.4026, 0.8833, 0.5457], ["Ge", 0.2254, 0.4735, 0.7529], ["O", 0.6154, 0.6549, 0.9754], ["O", 0.3643, 0.5117, 0.7534], ["O", 0.3991, 0.906, 0.9941], ["O", 0.3452, 0.1319, 0.8092], ["O", 0.024, 0.0849, 0.6049], ["O", 0.2978, 0.7255, 0.6014], ["O", 0.6833, 0.128, 0.8891], ["Ge", 0.5099, 0.7987, 0.7528], ["Ge", 0.1183, 0.2428, 0.7585], ["Ge", 0.1769, 0.3429, 0.9158], ["O", 0.9253, 0.6356, 0.7472], ["Ge", 0.4203, 0.1197, 0.692], ["O", 0.8789, 0.2147, 0.6589], ["O", 0.1727, 0.1135, 0.7506], ["O", 0.6545, 0.7366, 0.5627], ["Ge", 0.4806, 0.7856, 0.844], ["Ge", 0.5882, 0.4127, 0.5154], ["O", 0.5486, 0.4027, 0.5627], ["Ge", 0.934, 0.8276, 0.5009], ["O", 0.5381, 0.393, 0.6404], ["Ge", 0.0762, 0.5914, 0.5059], ["O", 0.915, 0.0065, 0.7625], ["O", 0.2441, 0.2216, 0.9107], ["Ge", 0.5161, 0.8852, 0.6689], ["O", 0.7595, 0.7665, 0.9124], ["O", 0.8549, 0.6004, 0.5611], ["Ge", 0.0968, 0.7437, 0.9301], ["O", 0.4192, 0.787, 0.7939], ["O", 0.0854, 0.6453, 0.9682], ["O", 0.046, 0.3239, 0.5876], ["O", 0.6114, 0.889, 0.7666], ["Ge", 0.3946, 0.4836, 0.9355], ["O", 0.2957, 0.97, 0.6137], ["O", 0.7823, 0.8962, 0.8169], ["O", 0.082, 0.6555, 0.6087], ["O", 0.1669, 0.4878, 0.7978], ["Al", 0.6424, 0.0662, 0.931], ["Ge", 0.572, 0.3394, 0.6833], ["O", 0.5375, 0.6413, 0.6629], ["Ge", 0.6998, 0.8168, 0.5238], ["O", 0.856, 0.8379, 0.7089], ["Ge", 0.8436, 0.87, 0.9334], ["Ge", 0.1656, 0.9013, 0.5155], ["O", 0.5146, 0.4935, 0.4836], ["O", 0.4764, 0.3795, 0.9515], ["O", 0.6259, 0.9496, 0.5991]]}, "definitions": "The barrier for holes is the channel's valence edge less the insulator's, and that for electrons is the insulator's conduction edge less the channel's. By our own rule, the glass's valence edge passes over one filled level for every 20 anions, which in oxides usually puts it 0.2 to 0.7 eV under the highest, and with nitrogen can put it further. Its conduction edge passes over up to as many empty levels that are spread over fewer than ten atoms.", "run_times": ["r²SCAN and HSE06 on the channel's crystal in our DFT code (8 atoms): 52 s on 16 vCPUs (AMD EPYC).", "melt, quench and vibrations of the glass with PET-MAD, 6 runs (115 atoms): 907 to 3,920 s each on 4 vCPUs (AMD EPYC, Intel Xeon).", "r²SCAN relaxation of the glass in our DFT code, 6 runs (115 atoms): 128 to 476 s each on 16 vCPUs (AMD EPYC, Intel Xeon).", "levels of the glass in our DFT code, once with HSE06 and twice with dielectric-dependent PBE0, 6 runs (115 atoms): 392 to 1,211 s each on 16 vCPUs (AMD EPYC).", "melt and quench of the insulator on the channel with PET-MAD, 10 runs (271 atoms): 634 to 6,049 s each on 16 vCPUs (AMD EPYC, Intel Xeon).", "r²SCAN relaxation of the stack in our DFT code, 10 runs (271 atoms): 343 to 614 s each on 16 vCPUs (AMD EPYC, Intel Xeon)."]}